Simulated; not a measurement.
{"series": "on amorphous Ta₂O₅ with 4.7 OH per nm²: first AlL₃ binds at O–H and loses L as HL; and in this step the grafted group loses L as HL to another O–H", "what_changes": "the ligand L", "about": "These values are gathered from the members' own records, and the series may have further members that aren't given here. A pair of members is compared in the methods that have both. The methods disagree on it if two put it in opposite orders, each by more than any stated margin, and it's otherwise too close to tell if one is within that margin. Signs are counted likewise. A percentage is null where the mean size is within the margin. Agreement between methods doesn't show that they're right.", "quantities": [{"quantity": "the barrier from the lowest earlier minimum on the surface to the saddle, in eV", "methods_and_checks": ["Plane-wave PAW DFT on slabs in the DFT code, with no zero-point terms. A learned potential proposed the structures, r²SCAN+rVV10 converged them, and any other method is a single point on those. This sort of step missed our check against measurements. Against 4 measured apparent activation energies, of silanes with silica's OH and of water with Al–CH₃, with zero-point terms added, r²SCAN+rVV10 was off by 0.27 eV on average (31% of their mean size), and too low in 2. On the same structures the error was 0.26 eV (30%) in HSE06-D3(BJ), 0.28 eV (33%) in rev-vdW-DF2, 0.48 eV (56%) in RPBE. Of 5 differences over 0.3 eV between those cases, r²SCAN+rVV10 had the right sign in 3, and was off by 0.45 eV (55%) on average. One reference was measured in supercritical CO₂, and one is our slope through two measured rates. No barrier of a metal precursor, or on a nitride, was checked. As a rough test of energies, one molecule's ligand exchanges in r²SCAN+rVV10 released this share of a whole cycle's measured heat, which includes the film's condensation: 72% for Al₂O₃. RPBE has no dispersion term, so can put a state that dispersion binds, as it does a large adsorbed molecule, far too high. The methods' agreement is therefore also counted without it."], "members": [{"member": "Cl", "note": "It lies at whichever site of one amorphous patch its own search chose, so a difference from another member can be that of their sites.", "r²SCAN+rVV10": 1.11, "HSE06-D3(BJ)": 1.14, "rev-vdW-DF2": 1.0, "RPBE": 0.91, "ωB97M-V": 1.18}, {"member": "Et", "note": "It lies at whichever site of one amorphous patch its own search chose, so a difference from another member can be that of their sites.", "r²SCAN+rVV10": 0.99, "HSE06-D3(BJ)": 1.08, "rev-vdW-DF2": 0.96, "RPBE": 1.0, "ωB97M-V": 1.17}, {"member": "Me", "note": "It lies at whichever site of one amorphous patch its own search chose, so a difference from another member can be that of their sites.", "r²SCAN+rVV10": 0.96, "HSE06-D3(BJ)": 1.04, "rev-vdW-DF2": 0.95, "RPBE": 1.03, "ωB97M-V": 1.17}], "agreement": {"margin": 0.03, "all methods but RPBE": {"on_each_member's_sign": {"agree": 3, "disagree": 0}, "on_each_pair's_order": {"agree": 0, "disagree": 0, "too_close_to_tell": 3}}, "all methods": {"on_each_member's_sign": {"agree": 3, "disagree": 0}, "on_each_pair's_order": {"agree": 0, "disagree": 2, "too_close_to_tell": 1}}, "HSE06-D3(BJ) against r²SCAN+rVV10": {"on_each_member's_sign": {"agree": 3, "disagree": 0}, "on_each_pair's_order": {"agree": 2, "disagree": 0, "too_close_to_tell": 1}, "mean_difference": 0.0667, "mean_absolute_difference_as_percent_of_the_mean_size": 6.5, "mean_absolute_difference_in_changes_between_members_as_percent_of_their_mean_size": 40.0}, "rev-vdW-DF2 against r²SCAN+rVV10": {"on_each_member's_sign": {"agree": 3, "disagree": 0}, "on_each_pair's_order": {"agree": 2, "disagree": 0, "too_close_to_tell": 1}, "mean_difference": -0.05, "mean_absolute_difference_as_percent_of_the_mean_size": 4.9, "mean_absolute_difference_in_changes_between_members_as_percent_of_their_mean_size": 66.7}, "ωB97M-V against r²SCAN+rVV10": {"on_each_member's_sign": {"agree": 3, "disagree": 0}, "on_each_pair's_order": {"agree": 0, "disagree": 0, "too_close_to_tell": 3}, "mean_difference": 0.153, "mean_absolute_difference_as_percent_of_the_mean_size": 15.0, "mean_absolute_difference_in_changes_between_members_as_percent_of_their_mean_size": 93.3}, "RPBE against r²SCAN+rVV10": {"on_each_member's_sign": {"agree": 3, "disagree": 0}, "on_each_pair's_order": {"agree": 0, "disagree": 2, "too_close_to_tell": 1}, "mean_difference": -0.04, "mean_absolute_difference_as_percent_of_the_mean_size": 9.2, "mean_absolute_difference_in_changes_between_members_as_percent_of_their_mean_size": 180.0}}}, {"quantity": "the largest rise on the whole way from the reactants to the products, any desorption included, in eV", "methods_and_checks": ["Plane-wave PAW DFT on slabs in the DFT code, with no zero-point terms. A learned potential proposed the structures, r²SCAN+rVV10 converged them, and any other method is a single point on those. This sort of step missed our check against measurements. Against 4 measured apparent activation energies, of silanes with silica's OH and of water with Al–CH₃, with zero-point terms added, r²SCAN+rVV10 was off by 0.27 eV on average (31% of their mean size), and too low in 2. On the same structures the error was 0.26 eV (30%) in HSE06-D3(BJ), 0.28 eV (33%) in rev-vdW-DF2, 0.48 eV (56%) in RPBE. Of 5 differences over 0.3 eV between those cases, r²SCAN+rVV10 had the right sign in 3, and was off by 0.45 eV (55%) on average. One reference was measured in supercritical CO₂, and one is our slope through two measured rates. No barrier of a metal precursor, or on a nitride, was checked. As a rough test of energies, one molecule's ligand exchanges in r²SCAN+rVV10 released this share of a whole cycle's measured heat, which includes the film's condensation: 72% for Al₂O₃. RPBE has no dispersion term, so can put a state that dispersion binds, as it does a large adsorbed molecule, far too high. The methods' agreement is therefore also counted without it."], "members": [{"member": "Cl", "note": "It lies at whichever site of one amorphous patch its own search chose, so a difference from another member can be that of their sites.", "r²SCAN+rVV10": 1.45, "HSE06-D3(BJ)": 1.47, "rev-vdW-DF2": 1.27, "RPBE": 0.92, "ωB97M-V": 1.43}, {"member": "Et", "note": "It lies at whichever site of one amorphous patch its own search chose, so a difference from another member can be that of their sites.", "r²SCAN+rVV10": 0.99, "HSE06-D3(BJ)": 1.08, "rev-vdW-DF2": 0.96, "RPBE": 1.0, "ωB97M-V": 1.17}, {"member": "Me", "note": "It lies at whichever site of one amorphous patch its own search chose, so a difference from another member can be that of their sites.", "r²SCAN+rVV10": 0.96, "HSE06-D3(BJ)": 1.04, "rev-vdW-DF2": 0.95, "RPBE": 1.03, "ωB97M-V": 1.17}], "agreement": {"margin": 0.03, "all methods but RPBE": {"on_each_member's_sign": {"agree": 3, "disagree": 0}, "on_each_pair's_order": {"agree": 2, "disagree": 0, "too_close_to_tell": 1}}, "all methods": {"on_each_member's_sign": {"agree": 3, "disagree": 0}, "on_each_pair's_order": {"agree": 0, "disagree": 2, "too_close_to_tell": 1}}, "HSE06-D3(BJ) against r²SCAN+rVV10": {"on_each_member's_sign": {"agree": 3, "disagree": 0}, "on_each_pair's_order": {"agree": 2, "disagree": 0, "too_close_to_tell": 1}, "mean_difference": 0.0633, "mean_absolute_difference_as_percent_of_the_mean_size": 5.6, "mean_absolute_difference_in_changes_between_members_as_percent_of_their_mean_size": 14.3}, "rev-vdW-DF2 against r²SCAN+rVV10": {"on_each_member's_sign": {"agree": 3, "disagree": 0}, "on_each_pair's_order": {"agree": 2, "disagree": 0, "too_close_to_tell": 1}, "mean_difference": -0.0733, "mean_absolute_difference_as_percent_of_the_mean_size": 6.5, "mean_absolute_difference_in_changes_between_members_as_percent_of_their_mean_size": 34.7}, "ωB97M-V against r²SCAN+rVV10": {"on_each_member's_sign": {"agree": 3, "disagree": 0}, "on_each_pair's_order": {"agree": 2, "disagree": 0, "too_close_to_tell": 1}, "mean_difference": 0.123, "mean_absolute_difference_as_percent_of_the_mean_size": 12.1, "mean_absolute_difference_in_changes_between_members_as_percent_of_their_mean_size": 46.9}, "RPBE against r²SCAN+rVV10": {"on_each_member's_sign": {"agree": 3, "disagree": 0}, "on_each_pair's_order": {"agree": 0, "disagree": 2, "too_close_to_tell": 1}, "mean_difference": -0.15, "mean_absolute_difference_as_percent_of_the_mean_size": 17.9, "mean_absolute_difference_in_changes_between_members_as_percent_of_their_mean_size": 122.4}}}, {"quantity": "the reaction energy, in eV", "methods_and_checks": ["Plane-wave PAW DFT on slabs in the DFT code, with no zero-point terms. A learned potential proposed the structures, r²SCAN+rVV10 converged them, and any other method is a single point on those. This sort of step missed our check against measurements. Against 4 measured apparent activation energies, of silanes with silica's OH and of water with Al–CH₃, with zero-point terms added, r²SCAN+rVV10 was off by 0.27 eV on average (31% of their mean size), and too low in 2. On the same structures the error was 0.26 eV (30%) in HSE06-D3(BJ), 0.28 eV (33%) in rev-vdW-DF2, 0.48 eV (56%) in RPBE. Of 5 differences over 0.3 eV between those cases, r²SCAN+rVV10 had the right sign in 3, and was off by 0.45 eV (55%) on average. One reference was measured in supercritical CO₂, and one is our slope through two measured rates. No barrier of a metal precursor, or on a nitride, was checked. As a rough test of energies, one molecule's ligand exchanges in r²SCAN+rVV10 released this share of a whole cycle's measured heat, which includes the film's condensation: 72% for Al₂O₃. RPBE has no dispersion term, so can put a state that dispersion binds, as it does a large adsorbed molecule, far too high. The methods' agreement is therefore also counted without it."], "members": [{"member": "Cl", "note": "It lies at whichever site of one amorphous patch its own search chose, so a difference from another member can be that of their sites.", "r²SCAN+rVV10": 1.45, "HSE06-D3(BJ)": 1.47, "rev-vdW-DF2": 1.27, "RPBE": 0.92, "ωB97M-V": 1.43}, {"member": "Et", "note": "It lies at whichever site of one amorphous patch its own search chose, so a difference from another member can be that of their sites.", "r²SCAN+rVV10": -0.81, "HSE06-D3(BJ)": -0.68, "rev-vdW-DF2": -0.84, "RPBE": -1.25, "ωB97M-V": -0.74}, {"member": "Me", "note": "It lies at whichever site of one amorphous patch its own search chose, so a difference from another member can be that of their sites.", "r²SCAN+rVV10": -0.85, "HSE06-D3(BJ)": -0.75, "rev-vdW-DF2": -0.85, "RPBE": -1.05, "ωB97M-V": -0.77}], "agreement": {"margin": 0.03, "all methods but RPBE": {"on_each_member's_sign": {"agree": 3, "disagree": 0}, "on_each_pair's_order": {"agree": 2, "disagree": 0, "too_close_to_tell": 1}}, "all methods": {"on_each_member's_sign": {"agree": 3, "disagree": 0}, "on_each_pair's_order": {"agree": 2, "disagree": 1}}, "HSE06-D3(BJ) against r²SCAN+rVV10": {"on_each_member's_sign": {"agree": 3, "disagree": 0}, "on_each_pair's_order": {"agree": 3, "disagree": 0}, "mean_difference": 0.0833, "mean_absolute_difference_as_percent_of_the_mean_size": 8.0, "mean_absolute_difference_in_changes_between_members_as_percent_of_their_mean_size": 4.8}, "rev-vdW-DF2 against r²SCAN+rVV10": {"on_each_member's_sign": {"agree": 3, "disagree": 0}, "on_each_pair's_order": {"agree": 2, "disagree": 0, "too_close_to_tell": 1}, "mean_difference": -0.07, "mean_absolute_difference_as_percent_of_the_mean_size": 6.8, "mean_absolute_difference_in_changes_between_members_as_percent_of_their_mean_size": 7.8}, "ωB97M-V against r²SCAN+rVV10": {"on_each_member's_sign": {"agree": 3, "disagree": 0}, "on_each_pair's_order": {"agree": 2, "disagree": 0, "too_close_to_tell": 1}, "mean_difference": 0.0433, "mean_absolute_difference_as_percent_of_the_mean_size": 5.5, "mean_absolute_difference_in_changes_between_members_as_percent_of_their_mean_size": 4.3}, "RPBE against r²SCAN+rVV10": {"on_each_member's_sign": {"agree": 3, "disagree": 0}, "on_each_pair's_order": {"agree": 2, "disagree": 1}, "mean_difference": -0.39, "mean_absolute_difference_as_percent_of_the_mean_size": 37.6, "mean_absolute_difference_in_changes_between_members_as_percent_of_their_mean_size": 14.3}}}]}